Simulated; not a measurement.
{"formula": "AgSbO3", "space_group": "Fd-3m", "property": "relaxed structure and ground state", "method": {"name": "SCAN", "program": "VASP 6.6.1", "in_general": "The crystal is relaxed with density functional theory in VASP, a plane-wave PAW code, using SCAN, a meta-GGA functional, with spin. DFT starts from a learned potential's guess (PET-MAD or PET-OMat) where that lies near the starting structure, and from the starting structure too where the guess goes far. A few collinear magnetic orders are tried wherever a moment survives, and the relaxation keeps the starting symmetry unless such an order lowers it. All this is at 0 K, for perfectly ordered crystals, without zero-point energy, spin–orbit coupling, a Hubbard U or long-range dispersion forces. VASP gives the energies, forces and stresses, and our own optimiser moves the atoms and the cell, with the stress corrected for the finite cutoff."}, "structure": {"origin_choice": 2, "cell": {"a": 10.28}, "sites": [["Ag", "16c", 0, 0, 0], ["Sb", "16d", 0.5, 0.5, 0.5], ["O", "48f", 0.4252, 0.125, 0.125]], "relaxed_in": "SCAN", "starting_structure": "a measured one from the Crystallography Open Database", "before_relaxation": {"space_group": "Fd-3m", "origin_choice": 2, "cell": {"a": 10.244}, "sites": [["Ag", "16c", 0, 0, 0], ["Sb", "16d", 0.5, 0.5, 0.5], ["O", "48f", 0.426, 0.125, 0.125]]}}, "values": {"volume_Å3_per_atom": 13.58, "density_g_per_cm3": 6.79, "formation_energy_eV_per_atom": -1.077, "band_gap_eV": 0.83, "least_direct_gap_eV": 0.83, "magnetic_order": "none"}, "measured": ["Measured at 298 K: a = 10.244 Å (Laurita et al., Inorganic Chemistry, 2013; COD 4336321). The relaxed volume is 1.1% larger. In the measured cell, the relaxed fractional coordinates put every atom within 0.01 Å of its measured place."], "notes_on_the_results": {"notes": ["Relaxed AgSbO₃: space group Fd-3m, 20 atoms in the primitive cell, 13.58 Å³ per atom, 6.79 g/cm³", "Neighbours: Ag has 6 O at 2.56 Å. Sb has 6 O at 1.97 Å [SbO₆ octahedron, angles 85 to 95°]. O has 2 Sb at 1.97 Å (134° apart) and 2 Ag at 2.56 Å. The shortest Ag–Ag distance is 3.63 Å, Ag–Sb 3.63 Å and Sb–Sb 3.63 Å.", "Formation energy: −1.077 eV per atom, from fcc Ag (space group Fm-3m), rhombohedral Sb (space group R-3m) and O₂ molecules.", "Magnetism: no moments. No lower state came from starting with parallel or opposed spins.", "Band gap (SCAN): 0.83 eV, direct, at Γ."]}, "run_times": {"this_calculation": ["VASP, SCAN single point, 4 runs (20 atoms): from 3.9 min (3×3×3 k-mesh, light settings) to 13 min (4×4×4 k-mesh) on 4 vCPUs (AMD EPYC), summing to 37 min.", "The learned potential PET-OMat, finite-difference Hessian to precondition DFT's relaxation (20 atoms): 8 s on 4 vCPUs (AMD EPYC).", "VASP, SCAN relaxation (20 atoms, 4×4×4 k-mesh, 4 steps): 9.9 min on 16 vCPUs (AMD EPYC).", "VASP, SCAN single point with band energies (20 atoms, 4×4×4 k-mesh, bands at 44 k-points): 9.1 min on 16 vCPUs (AMD EPYC).", "Together these used 7.5 vCPU-hours."]}}